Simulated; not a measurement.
{"formula": "Pd2VSe3", "space_group": "P2_1/m", "property": "altermagnetism and spin splitting", "method": {"name": "r²SCAN+rVV10", "program": "dft", "known_error": "Its classing of a given order agreed with a second analysis for all 137 antiferromagnets in our tests, so it is as sure as the calculated order and structure."}, "notes": ["The remaining notes are on the crystal's structure and ground state.", "Without a U, r²SCAN+rVV10 can turn an insulating sulfide or selenide with moments into a metal, as r²SCAN did GaV₄S₈ in our tests, though most such metals had no gap in HSE06 either."], "caution": "The crystal's structure or ground state is in some doubt; see the notes after the results.", "values": {"is_altermagnet": false, "largest_spin_moment_within_a_sphere_μB": 0.52}, "structure": {"cell": {"a": 7.052, "b": 3.491, "c": 9.632, "beta": 97.1}, "sites": [["Pd", "2e", 0.0932, 0.25, 0.4233], ["Pd", "2e", 0.6273, 0.25, 0.0787], ["V", "2e", 0.2099, 0.25, 0.7094], ["Se", "2e", 0.5421, 0.25, 0.8047], ["Se", "2e", 0.6899, 0.25, 0.462], ["Se", "2e", 0.9736, 0.25, 0.1692]], "relaxed_in": "r²SCAN+rVV10", "starting_structure": "a calculated one from the Alexandria database"}, "ground_state": {"method": "r²SCAN+rVV10", "program": "dft", "energy_above_hull_meV_per_atom": 180, "magnetic_order": "antiferromagnetic", "kind_of_order_is_decided_in_this_method": false}, "notes_on_the_results": {"notes": ["In the calculated order, spins are parallel out to 5.01 Å, and opposed in all of the V–V pairs at 6.34 Å and in none at 6.74 Å. The real crystal's pattern can be another.", "It isn't an altermagnet, since a translation takes one spin's atoms to the other's, which makes the two spins' bands the same at every k-point. None of the orders that were searched is one.", "The remaining notes are on the crystal's structure and ground state.", "The magnetic order is undecided, since the lowest states are too close to rank with confidence. DFT often gives a metal weak moments that the real one lacks, so this one's may not be real."]}}